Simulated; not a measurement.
{"fragment": "Hf(NH)Cl3", "formula": "HfHNCl3", "face": "HfN(100)", "about": "Part of a network of reactions for the thermal atomic layer deposition of HfN on itself. The slab was cut from the crystal at rev-vdW-DF2's lattice (a = 4.529 Å), and is 6.9 Å thick, with its lowest 50% of atoms held and Hf and N outermost. In rev-vdW-DF2 it had the lowest surface energy of 6 endings with the film's own formula, of 6 low-index faces that aren't polar, each in its smallest cell. In rev-vdW-DF2's tests of this slab with Cl, CO and an adatom, a finer k-mesh than the energies' moved an energy of adsorption by up to 0.02 eV (1.1%), a wider cell (where the site was the same) by 0.01 eV (0.6%), and more held layers by 0.07 eV (3.0%), where the percentages are of those energies' mean size. Its low work function can bring the program's warning of density in the vacuum, but 7.5 Å more vacuum moved the energies of NH₃, NH₂ and Br by at most 0.001 eV (0.1% of their binding). Vibrations are taken on a rigid slab, so by the reduced mass the stretch of a bond to one of its N, other than H's, can be a quarter or more too low.", "method": "Plane-wave PAW DFT. rev-vdW-DF2 made the structures and vibrations, from starts that learned potentials proposed, and r²SCAN+rVV10, optB88-vdW and RPBE are single points on those structures. optB88-vdW is close kin to rev-vdW-DF2, so their agreement shows little, and RPBE has no dispersion, so it binds large fragments too weakly. A star marks what is adsorbed. Each fragment is alone in its cell on a clean face, where a film that grows is crowded and rough. Energies are electronic, with no zero-point energy unless they say so. The slab is Hf40N40, with its lowest 40 atoms held, in a cell of 1.03 nm² by 25 Å, with a dipole correction. Its k-mesh is 2×2 shifted for structures and 3×3 for energies, which are extrapolated from a Gaussian smearing of 0.2 eV. Each energy had a search for lower electronic states. rev-vdW-DF2's also tested for a magnet, and the other methods have spin only where it found one. Free molecules and solids were relaxed in rev-vdW-DF2 too, in cells and meshes of their own, and each method has one cutoff for them and the slab. Atoms count as bonded within 1.22 times the sum of their covalent radii plus 0.1 Å, and hollows of different stacking aren't told apart. Wavenumbers are with the slab held still, so by the reduced mass the stretch of a bond to one of its atoms is too low, by up to about half where that atom is much the lighter.", "search": "The learned potential PET-MAD relaxed 112 starts, which were made by docking it at random sites. It then tried 96 changes to the lowest. Another learned potential relaxed 144 more starts. DFT relaxed 2 of the proposed structures.", "known_errors": ["Against 9 binding energies of H, O and small molecules on Ru, Rh and Ir, derived from measurements, the mean absolute error was 0.33 eV (29% of the mean size) in rev-vdW-DF2, 0.49 (43%) in r²SCAN+rVV10, 0.33 (29%) in optB88-vdW and 0.29 (25%) in RPBE. In rev-vdW-DF2, all of them were too strong. RPBE's error is mostly that of NH₃ and two alkanes, which it binds too weakly or not at all. In rev-vdW-DF2, 7 differences between them of over 0.2 eV (0.61 on average) were 25% off, and 100% had the right sign. So rev-vdW-DF2 missed our pass mark (0.2 eV and 25%, with differences under 50% off and 85% right in sign). Trends between faces are barely tested. No measured case had a halogen, a precursor or a large ligand, or was on Mo or a compound.", "In all 26 whole reactions that were checked against tabulated enthalpies (of metal halides, carbonyls and RuO₄), all four methods put the way from the gaseous precursor to the film too far uphill, by a mean 1.6 to 1.9 eV a molecule (47% to 57% of the mean size). Their spread doesn't show this error, and how it's shared among the steps is unknown.", "A random 75 early fragments were searched again, about three times as hard and from another seed. In rev-vdW-DF2 that found a state over 0.1 eV lower (3% of a mean formation energy) in 6 of them, by at most 0.8 eV. The larger ones among them had had about 50 to 65 starts on PET-MAD, where later ones have 112."], "first_starts_that_became_something_else_on_PET-MAD": {"Hf(NH)Cl2* + Cl*": 1}, "formation_energy_eV": {"reaction": "Hf(solid) + 3 HCl(g) + NH3(g) → Hf(NH)Cl3* + 2.5 H2(g)", "rev-vdW-DF2": -9.04, "r²SCAN+rVV10": -9.95, "optB88-vdW": -9.54, "RPBE": -7.33, "range": "2.62 eV, 29% of their mean size (0.91 eV without RPBE)", "signs": "agree"}, "in_rev-vdW-DF2": {"bonded": "Hf to 4 Hf and 1 N; Cl to 1 Hf (×3); N to 1 Hf", "bonds_to_the_slab_Å": {"Hf1–N(s)": [2.1], "Hf1–Hf(s)": [3.06, 3.23, 3.23, 3.29], "Cl2–Hf(s)": [2.62], "Cl3–Hf(s)": [2.62], "Cl4–Hf(s)": [2.62], "N5–Hf(s)": [2.13]}, "own_bonds_Å": {"Hf1–Cl2": 2.61, "Hf1–Cl3": 2.52, "Hf1–Cl4": 2.52, "Hf1–N5": 1.98, "N5–H6": 1.02}, "bader_charge_e": -1.17, "bader_charges_e": {"Hf1": 2.06, "Cl2": -0.73, "Cl3": -0.71, "Cl4": -0.71, "N5": -1.44, "H6": 0.35}, "work_function_eV": {"clean": 2.87, "with_it": 3.54}, "d_band_centre_of_the_bonded_atoms_when_clean_eV": 1.44, "largest_move_of_a_slab_atom_Å": 0.24, "wavenumbers_cm-1": "65 75 82 122 126 165 171 180 191 204 242 267 272 429 432 596 644 3434", "structure_Å": "Hf1 0.00 0.00 2.19; Cl2 -1.15 -2.31 2.59; Cl3 -2.30 0.96 2.58; Cl4 2.15 -1.25 2.58; N5 0.88 1.77 2.21; H6 1.21 2.47 2.87; Hf(s) -2.15 0.93 -0.04; Hf(s) 0.99 1.99 0.09; Hf(s) 2.03 -1.16 -0.04; Hf(s) -1.09 -2.19 -0.02; N(s) -0.05 -0.09 0.10"}, "run_times": ["a search for a fragment's poses with the learned potential PET-MAD (86 atoms): 547 s on 16 vCPUs (AMD EPYC).", "relaxations with a learned potential, and not DFT (86 atoms): 28 s on one shared H100.", "rev-vdW-DF2 relaxation of a slab, 3 runs (80 to 86 atoms): 41 to 296 s each on 16 vCPUs (AMD EPYC, Intel Xeon).", "rev-vdW-DF2 single point on a slab, with a search for lower electronic states, 3 runs (80 to 86 atoms): 50 to 641 s each on 16 vCPUs (AMD EPYC, Intel Xeon).", "r²SCAN+rVV10 single point on a slab, with a search for lower electronic states, 2 runs (80 to 86 atoms): 185 to 713 s each on 16 vCPUs (AMD EPYC, Intel Xeon).", "optB88-vdW single point on a slab, with a search for lower electronic states, 2 runs (80 to 86 atoms): 68 to 99 s each on 16 vCPUs (AMD EPYC).", "RPBE single point on a slab, with a search for lower electronic states, 2 runs (80 to 86 atoms): 60 to 135 s each on 16 vCPUs (AMD EPYC, Intel Xeon).", "rev-vdW-DF2 force constants of an adsorbate by finite differences in the DFT code (86 atoms): 600 s on 16 vCPUs (AMD EPYC)."]}